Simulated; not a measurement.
{"formula": "Ag3F4", "space_group": "I-42d", "property": "refractive index and optical absorption", "method": {"name": "r²SCAN by independent particles, moved to HSE06's gap, without excitons, local fields, phonons or spin–orbit coupling", "program": "dft", "known_error": "We have no test on magnets, and in our tests on 54 other crystals with direct gaps over 1.2 eV, it missed the refractive index measured below the gap by 3% on average."}, "notes": ["The onsets share the error of HSE06's gap. We have no test on such magnets, and in our tests on 44 magnetic insulators of 3d metals HSE06 missed the measured gap by 0.7 eV on average.", "Coordinates of k are in the reciprocal axes of the conventional cell.", "The remaining notes are on the crystal's structure and ground state.", "r²SCAN can choose the wrong magnetic order, or give one to a crystal that really has none."], "caution": "Some of these results are doubtful; see the notes after them.", "structure": {"cell": {"a": 6.901, "c": 7.927}, "sites": [["Ag", "4a", 0, 0, 0], ["Ag", "8d", 0.4206, 0.25, 0.125], ["F", "16e", 0.0574, 0.1974, 0.2948]], "relaxed_in": "r²SCAN", "starting_structure": "a guess, made by putting other elements into another crystal's structure, and relaxing or resizing it with learned potentials"}, "values": {"refractive_index_at_long_wavelengths": 2.41, "electronic_permittivity": 5.9, "refractive_index_at_589_nm": 2.74, "refractive_index_at_589_nm_by_polarisation": {"across c": 3.45, "along c": 1.33}, "birefringence_at_long_wavelengths": 0.63, "birefringence_at_589_nm": 2.119, "abbe_number": null, "onset_of_direct_absorption_at_1_per_μm_eV": 1.67, "onset_above_band_gap_eV": 0.18, "onset_of_direct_absorption_at_10_per_μm_eV": 1.74, "direct_absorption_at_589_nm_per_μm": 52, "efficiency_of_an_ideal_solar_cell_0.5_μm_thick_by_direct_absorption_percent": 25.5}, "ground_state": {"method": "r²SCAN", "program": "dft", "energy_above_hull_meV_per_atom": 0, "magnetic_order": "ferromagnetic"}, "notes_on_the_results": {"notes": ["Every transition is moved up by 1.07 eV, which makes the least direct gap 1.67 eV, as in HSE06. The band gap in HSE06 is 1.49 eV, and without a phonon or the flip of a spin nothing is absorbed between the two.", "The transition across r²SCAN's least direct gap, at a point near k = (0, 0, 0.44), is weak: its Kane energy 2|p|²/m is 0.07 eV, as a mean over polarisations (0.00 across c and 0.22 along c). No transition at that point up to 3.0 eV higher has a mean Kane energy of 1 eV. But absorption is strong just above that gap, so the transition across the least direct gap doesn't describe the edge.", "The polarisations' onsets lie close together: their spread, from where one reaches 1 per μm to where all do, is 0.04 eV.", "Up to 9 eV, the mean ε₂, smoothed by 0.1 eV, has peaks of 15 at 2.1 eV and 2.1 at 5.7 eV.", "Light of 589 nm lies above the direct gap, so the index there is the real part of a complex one, which we haven't tested and which can change fast with the wavelength. The mean index doesn't rise from 656 nm to 486, where it is 4.07 and 1.31, so it has no Abbe number.", "The mean indices, the absorption, its onsets and the efficiency are from n and k averaged over the three principal polarisations, whose permittivities are the eigenvalues of the complex tensor. The electronic permittivity is the mean of those eigenvalues in the static limit, and so needn't be the mean index squared. At 589 nm the three polarisations have indices of 1.33, 3.45 and 3.45, and coefficients 4πk/λ of 9.4, 73 and 73 per μm. Where the polarisations differ much, a real film or powder can be far from their mean, depending on its grains' size and orientation. Strong transitions at lower photon energies push at least one polarisation's ε₁ near or below zero there. Local fields and those transitions' lifetimes would move and weaken that resonance, so the values at this wavelength are only rough.", "Sunlight (AM1.5G) offers 29.5 mA/cm² above the band gap of 1.49 eV, of which a film 500 nm thick on a mirror, with no reflection at its front, absorbs 23.4 by direct transitions. With only the radiative loss of a perfect absorber with that gap, a film's efficiency would be 25.5%. That is as uncertain as the absorption near the edge.", "The shift exceeds the gap that it corrects, so the strength of the absorption near the edge is uncertain. Where that absorption is strong, the index is uncertain too, even at long wavelengths. In a magnet one shift for all transitions is crude, and those within an ion's own shell, which colour many such crystals, are missing.", "The remaining notes are on the crystal's structure and ground state.", "Learned potentials relaxed some other structures of this formula and put them higher, and DFT didn't calculate them, so one may still be lower.", "Without a U, the gap in r²SCAN of a compound with moments on an open d shell can be several times too narrow."]}, "run_times": {"this_property": ["HSE06 single point with band energies (14 atoms, 45 k-points, bands at 6 k-points, spin-polarised): 58 s on 16 vCPUs (AMD EPYC).", "r²SCAN single point with independent-particle optics (14 atoms, 256 k-points, 128 bands, k·p interpolation between the k-points, spin-polarised): 1.8 min on 4 vCPUs (AMD EPYC).", "r²SCAN single point with independent-particle optics (14 atoms, 256 k-points, 1 k-point for the optics, 19 empty bands, spin-polarised): 1.8 min on 4 vCPUs (AMD EPYC).", "Together these used 30 vCPU-minutes."]}}